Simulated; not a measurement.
{"formula": "NiFeCl5", "space_group": "C2/c", "property": "refractive index and optical absorption", "method": {"name": "r²SCAN+U+rVV10 by independent particles, moved to HSE06's gap, without excitons, local fields, phonons or spin–orbit coupling", "program": "dft", "known_error": "We have no test on magnets, and in our tests on 54 other crystals with direct gaps over 1.2 eV, it missed the refractive index measured below the gap by 3% on average."}, "notes": ["In a magnet one shift for all transitions is crude, and those within an ion's own shell, which colour many such crystals, are missing.", "The onsets share the error of HSE06's gap. In our tests on 44 magnetic insulators of 3d metals, HSE06 missed the measured gap, mostly an edge of absorption, by 0.7 eV on average, and was usually too wide.", "Coordinates of k are in the reciprocal axes of the conventional cell.", "The remaining notes are on the crystal's structure and ground state.", "In our tests on five chlorides and bromides, the gap in r²SCAN with a U was up to 1.5 eV too narrow.", "r²SCAN+U+rVV10 can choose the wrong magnetic order, or give one to a crystal that really has none."], "structure": {"cell": {"a": 7.41, "b": 11.166, "c": 8.621, "beta": 111.45}, "sites": [["Ni", "4a", 0, 0, 0], ["Fe", "4e", 0, 0.2941, 0.25], ["Cl", "4e", 0, 0.9163, 0.25], ["Cl", "8f", 0.1658, 0.1804, 0.1391], ["Cl", "8f", 0.1799, 0.4139, 0.4538]], "relaxed_in": "r²SCAN+U+rVV10 (U = 2.4 eV on Ni and 2.5 eV on Fe)", "starting_structure": "a calculated one from the Alexandria database"}, "values": {"refractive_index_at_long_wavelengths": 1.98, "electronic_permittivity": 3.94, "refractive_index_at_589_nm": 2.13, "refractive_index_at_589_nm_by_polarisation": {"at 3° from a": 2.04, "along b": 2.15, "nearly perpendicular to the ab plane": 2.2}, "birefringence_at_long_wavelengths": 0.099, "birefringence_at_589_nm": 0.158, "abbe_number": null, "onset_of_direct_absorption_at_1_per_μm_eV": 2.55, "onset_above_band_gap_eV": 0.14, "onset_of_direct_absorption_at_10_per_μm_eV": 2.96, "direct_absorption_at_589_nm_per_μm": 0, "efficiency_of_an_ideal_solar_cell_0.5_μm_thick_by_direct_absorption_percent": 11.1}, "ground_state": {"method": "r²SCAN+U+rVV10", "program": "dft", "energy_above_hull_meV_per_atom": 92, "magnetic_order": "ferrimagnetic"}, "notes_on_the_results": {"notes": ["Every transition is moved up by 0.72 eV, which makes the least direct gap 2.50 eV, as in HSE06. The band gap in HSE06 is 2.41 eV, and without phonons nothing is absorbed between the two.", "The transition across r²SCAN+U+rVV10's least direct gap, at the zone-boundary point k = (0, 1, 0), is forbidden or nearly so: its Kane energy 2|p|²/m is under 0.01 eV. The first transition at that point whose mean Kane energy is 1 eV or more lies 1.73 eV higher.", "The polarisations' onsets lie close together: their spread, from where one reaches 1 per μm to where all do, is 0.06 eV.", "Up to 9 eV, the mean ε₂, smoothed by 0.1 eV, has peaks of 2.8 at 3.7 eV and 2.2 at 5.1 eV.", "The mean index rises by 0.2706 from 656 to 486 nm, for an Abbe number of 4.2, which doesn't count, since the crystal absorbs at or near those wavelengths.", "Sunlight (AM1.5G) offers 7.3 mA/cm² above the band gap of 2.41 eV, of which a film 500 nm thick on a mirror, with no reflection at its front, absorbs 5.7 by direct transitions. With only the radiative loss of a perfect absorber with that gap, a film's efficiency would be 11.1%."]}, "run_times": {"this_property": ["HSE06 single point with band energies (14 atoms, 3×3×3 k-mesh, bands at 5 k-points, spin-polarised): 23 s on 16 vCPUs (AMD EPYC).", "r²SCAN+U+rVV10 single point with independent-particle optics (14 atoms, 120 k-points, 60-point k-mesh for the optics, 154 bands, k·p interpolation between the k-points, spin-polarised): 67 s on 16 vCPUs (Intel Xeon).", "r²SCAN+U+rVV10 single point with independent-particle optics (14 atoms, 120 k-points, 1 k-point for the optics, 45 empty bands, spin-polarised): 41 s on 16 vCPUs (AMD EPYC).", "Together these used 35 vCPU-minutes."]}}